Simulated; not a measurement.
{"formula": "Cu4TeSeS2", "space_group": "I-4", "property": "orbital make-up of the electronic states", "method": {"name": "r²SCAN, with Löwdin's projections of the states", "program": "our DFT code", "known_error": "In our tests on 61 crystals, our DFT code and VASP agreed within 0.05 eV on a centre and 1 point on a share nine times in ten, but another choice of orbitals often changes a share by 10 to 60% of itself, and typically moves a centre by 0.1 eV, or by 0.3 for an early metal's d and 0.7 for a metal's p."}, "notes": ["Our DFT code projects the states on free atoms' orbitals, made orthogonal by Löwdin's method, and our own script averages over energy, so counts and shares are approximate.", "A shell's centre is the mean energy of the middle 80% of its filled states, over all its element's atoms, and its marks are the means around their 10% and 90% points. Its count includes its share of the bonds, so a formally empty shell has one too.", "Energies are from the Fermi level, and states are counted down to −12 eV, or −17 for Te 5s, Te 5p, Se 4p and S 3p. A shell may have gaps between its marks, so its centre is a mean and needn't be a level. Weight in a distant band can pull a mark far out, and the centre too.", "Densities of states are of both spins, and are converged to about 5%, except beside narrow peaks and in dips. Those at the Fermi level are averaged over about 0.1 eV, so beside a steep edge they take in its tail.", "The rest of the states lies in shells that aren't named, such as most elements' outer s, or in no orbital, as between the atoms. Most metals' empty p shells aren't projected on, so their neighbours' counts and shares take in part of that weight.", "These states are calculated without spin–orbit coupling, which would split Se 4p and Te 5p."], "values": {"filled_shells": {"Cu 3d": {"electrons_per_atom": 9.6, "centre_eV": -2.73, "lower_mark_eV": -4.3, "upper_mark_eV": -1.2}, "Te 5s": {"electrons_per_atom": 1.8, "centre_eV": -11.43, "lower_mark_eV": -11.5, "upper_mark_eV": -7.7}, "Te 5p": {"electrons_per_atom": 4.4, "centre_eV": -2.87, "lower_mark_eV": -5.2, "upper_mark_eV": -0.4}, "Se 4p": {"electrons_per_atom": 4.8, "centre_eV": -3.13, "lower_mark_eV": -5.2, "upper_mark_eV": -0.5}, "S 3p": {"electrons_per_atom": 4.9, "centre_eV": -3.71, "lower_mark_eV": -5.4, "upper_mark_eV": -0.6}}, "states_at_the_fermi_level_per_eV_per_atom": 0.71, "mean_states_per_eV_per_atom_in_ranges_from_the_fermi_level": {"−1.5 to 0 eV": 0.9, "−0.3 to 0 eV": 0.74, "0 to 0.3 eV": 0.65, "0 to 1.5 eV": 0.33}, "shares_at_the_fermi_level_percent": {"Cu 3d": 33, "Te 5p": 23, "S 3p": 23, "Se 4p": 15, "the rest": 5}, "states_at_the_fermi_level_per_eV_per_atom_of_its_element": {"Cu 3d": 0.48, "Te 5s": 0.015, "Te 5p": 1.33, "Se 4p": 0.85, "S 3p": 0.66}}, "structure": {"cell": {"a": 5.393, "c": 10.806}, "sites": [["Cu", "8g", 0.214, 0.2355, 0.6315], ["Te", "2a", 0, 0, 0], ["Se", "2c", 0, 0.5, 0.25], ["S", "2b", 0, 0, 0.5], ["S", "2d", 0, 0.5, 0.75]], "relaxed_in": "r²SCAN", "starting_structure": "a calculated one from the Alexandria database"}, "ground_state": {"method": "r²SCAN", "program": "our DFT code", "energy_above_hull_meV_per_atom": 19, "magnetic_order": "none"}, "notes_on_the_results": {"notes": ["Within 1.5 eV of the Fermi level the density of states, per eV and atom and averaged over about 0.1 eV, is highest (1.07) at −1.30 eV. It stays above half of that from −2.93 to +0.47 eV, which reaches beyond those 1.5 eV. Within 1.5 eV of the Fermi level it is lowest (0.000) at the upper end of that range."]}, "run_times": {"this_property": ["Our DFT code, r²SCAN single point with density of states (8 atoms, 8×8×8 k-mesh, 14×14×14 k-mesh for the density of states): 38 s on 16 vCPUs (AMD EPYC)."]}}